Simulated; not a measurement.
{"material": "amorphous SiO₂/largely crystalline HfO₂ with an oxide layer of 75% Li and 25% Ca", "family": "dipole layers between amorphous silica and largely crystalline hafnia", "design": {"dopant": "Li", "codopant": "Ca", "share": 25}, "added_cations_1e14_per_cm2": {"Ca": 1.81, "Li": 5.44}, "method": "Learned potentials made this structure. NEP89 quenched the two films, and PET-MAD relaxed them, and then, with every mass set to 25 u, melted the middle of the stack at 5000 K, held it at 3200 K for 4.5 ps, cooled it to 1400 K in 9 ps and then to 100 K, and relaxed it. r²SCAN at 500 eV (PAW, Γ point, dipole correction) then relaxed it for up to 12 steps, towards 0.12 eV/Å. Atoms tagged 0 stayed where the potentials put them, and those tagged 2 moved as one body. The undoped stacks' and crystalline oxides' values were calculated beforehand in the DFT code, with the same PAW files. A threshold shift is the vacuum step of a blank, which is the same stack with a layer of HfO₂, less this stack's.", "check_against_measurements": "This method missed its check: for six elements, differences between mean shifts were 0.32 V off, where 0.25 was allowed and predicting no change gives 0.44. That supports a large change's direction, and not its size. The other quantities are unchecked. No measured shift was compared for Ca. No measured shift was compared for Li.", "limits": "There is no silicon channel, gate metal or fixed charge, and the layer was put at the interface by hand. The potentials have no explicit long-range electrostatics. PET-MAD's energies favour large dipoles more than r²SCAN's do, so it probably exaggerates differences between layers. The slab's free faces can set its gap. The melt's height is fixed by an assumed volume for each oxide, which the added thickness mostly repeats.", "note": "This is one small glass. Its step scatters from glass to glass by 0.6 to 1.2 V, depending on the layer, so only the mean of many is a prediction. A state's shares are as the DFT code divides it among the atoms, and another division would give other shares.", "zero_of_the_shifts": "The blank only adds HfO₂ to HfO₂, which should shift nothing, yet its vacuum step lies 0.26 ± 0.05 V from that of the stack with no layer, for an unknown cause. So the zero of these shifts is unsure by about that much, and those from the blank were mostly more negative than the measured ones.", "threshold_shift_of_all_cells_V": {"mean": -0.872, "standard_error": 0.086, "cells": 127, "mean_from_the_stack_with_no_layer": -0.613}, "r2SCAN": {"vacuum_step_hafnia_less_silica_eV": -0.35, "slab_gap_eV": 4.16, "highest_filled_state_shares": {"O": 0.96, "Si": 0.0, "Hf": 0.04, "Li": 0.0, "Ca": 0.0}, "lowest_empty_state_shares": {"O": 0.4, "Si": 0.0, "Hf": 0.6, "Li": 0.0, "Ca": 0.0}, "threshold_shift_V": -1.039, "largest_force_left_eV_per_angstrom": 0.111, "dopants": {"Ca": {"effective_coordination_number": 5.06, "oxygen_bond_angstrom": 2.37, "share_of_its_oxygens_on_Si": 0.82, "share_of_its_oxygens_on_Hf": 0.73}, "Li": {"effective_coordination_number": 2.82, "oxygen_bond_angstrom": 1.954, "share_of_its_oxygens_on_Si": 0.53, "share_of_its_oxygens_on_Hf": 0.76}}, "Si_O_Si_bridges": 38, "oxygens_on_one_Si": 20, "O_O_bonds": 0}, "structure_from_the_learned_potentials": {"cell_angstrom": [10.5, 10.5, 28.0], "elements": "O O O Si O O Si Si O O O O O O Si O O Si Si O O O Si O O Si Si Si Si O O O Si Si O O O O O O O O O Si O Si O O O O O O Si Si Si O Si O Si O Si O O Si O Si Si O O O O O O O Hf O O O Hf O O O Hf O O O O Hf Hf Hf O Hf Hf Hf O Hf Hf O Hf O Hf Hf O O O Hf Hf O O O O O Hf O O O Hf O O O Hf Hf O Hf O Hf Hf O O O O O O O O O Hf O O O O O O O Li Li Li O O O Ca Li O Li Li Ca O", "tags": "0010101110110011100001100000111101010111100011001100110001111111000011002121222112111212221121211121112122122111121222122221211111122211222212121111111111111", "positions_angstrom": [[1.993, 1.491, 8.994], [4.124, 2.274, 7.598], [2.569, 7.714, 12.251], [9.264, 4.665, 6.073], [8.628, 9.06, 10.419], [5.684, 2.677, 5.566], [5.123, 9.004, 9.274], [3.901, 4.272, 11.222], [8.243, 1.181, 10.184], [8.797, 4.752, 7.628], [0.623, 9.871, 13.623], [0.482, 5.649, 9.686], [2.145, 7.383, 8.058], [10.11, 0.345, 8.75], [5.967, 6.016, 9.873], [2.327, 10.275, 11.654], [3.235, 3.449, 9.979], [0.971, 0.713, 7.987], [4.201, 2.12, 5.992], [4.209, 0.537, 5.63], [8.827, 8.846, 6.083], [5.014, 3.201, 11.778], [7.751, 10.137, 9.711], [0.707, 1.694, 6.704], [6.186, 9.282, 6.062], [2.077, 8.446, 6.825], [9.853, 7.606, 6.393], [4.667, 9.713, 6.45], [5.591, 2.341, 13.081], [7.833, 7.912, 12.934], [6.884, 6.151, 11.238], [6.541, 4.852, 8.89], [0.854, 7.152, 9.022], [9.874, 1.314, 10.108], [7.365, 2.613, 7.697], [5.296, 6.844, 13.341], [4.688, 10.034, 8.039], [3.795, 8.86, 10.177], [10.156, 4.392, 11.914], [1.114, 8.238, 10.24], [5.83, 0.791, 12.808], [10.065, 7.369, 8.019], [2.804, 2.816, 5.419], [7.881, 3.848, 8.614], [6.135, 9.957, 10.14], [10.097, 2.203, 15.697], [1.689, 9.894, 7.43], [1.978, 3.761, 7.696], [0.025, 2.793, 9.796], [4.53, 5.578, 10.462], [3.549, 8.567, 6.15], [7.71, 10.076, 8.086], [7.092, 8.878, 16.637], [10.188, 4.327, 10.344], [2.926, 2.761, 8.564], [8.186, 3.61, 5.4], [1.425, 3.113, 6.31], [5.755, 7.495, 9.113], [1.19, 0.519, 12.61], [1.766, 1.827, 13.358], [6.827, 6.657, 12.789], [8.94, 2.891, 16.66], [9.473, 2.89, 14.334], [2.473, 8.76, 11.075], [9.304, 6.249, 5.656], [7.235, 2.443, 6.074], [7.643, 9.903, 6.476], [7.726, 0.898, 5.784], [8.549, 4.066, 10.064], [2.972, 4.88, 12.413], [0.268, 4.088, 5.74], [0.856, 7.983, 5.841], [8.223, 4.852, 22.547], [1.287, 6.058, 17.549], [1.679, 3.099, 22.171], [9.596, 1.401, 18.924], [8.22, 1.352, 22.543], [0.207, 10.1, 20.786], [9.594, 8.349, 21.073], [5.227, 8.402, 19.062], [4.461, 2.574, 14.236], [0.205, 3.101, 20.784], [3.356, 6.627, 13.688], [7.558, 5.665, 13.913], [1.343, 9.754, 17.591], [2.93, 10.107, 20.588], [10.44, 6.832, 13.696], [1.679, 10.1, 22.174], [1.68, 6.598, 22.167], [6.93, 6.599, 22.175], [6.948, 3.132, 13.517], [5.282, 3.135, 18.085], [4.345, 8.352, 21.07], [6.03, 10.361, 18.686], [2.974, 8.352, 22.54], [9.931, 10.121, 18.018], [5.81, 6.497, 18.508], [7.211, 7.363, 17.291], [6.926, 3.099, 22.172], [2.766, 0.218, 15.564], [8.382, 3.179, 18.563], [7.839, 3.981, 15.146], [0.53, 1.351, 22.6], [2.975, 5.151, 15.072], [2.974, 4.849, 22.538], [9.593, 1.35, 21.072], [1.293, 9.32, 15.557], [5.782, 8.353, 22.6], [5.455, 3.099, 20.782], [6.779, 4.56, 18.609], [4.299, 4.866, 18.832], [10.092, 8.156, 16.247], [2.793, 2.068, 15.186], [2.932, 6.601, 20.584], [7.631, 8.886, 15.15], [5.458, 6.601, 20.785], [4.341, 1.349, 21.072], [0.532, 4.852, 22.597], [2.707, 7.966, 15.098], [8.181, 10.1, 20.589], [6.928, 10.1, 22.172], [9.591, 4.85, 21.072], [8.224, 8.35, 22.545], [3.006, 5.28, 17.102], [0.532, 8.347, 22.598], [9.926, 6.549, 17.794], [8.916, 7.194, 14.779], [4.46, 1.171, 18.832], [9.742, 8.263, 18.906], [6.243, 3.655, 16.267], [4.485, 6.612, 17.003], [8.18, 6.6, 20.589], [0.208, 6.599, 20.778], [5.781, 4.85, 22.597], [9.009, 5.609, 16.078], [9.502, 4.864, 18.881], [4.344, 4.85, 21.068], [5.779, 1.349, 22.598], [2.926, 3.095, 20.585], [2.972, 1.351, 22.548], [1.051, 2.927, 15.821], [8.177, 3.103, 20.588], [7.872, 9.879, 17.68], [5.46, 10.101, 20.779], [4.881, 0.284, 11.375], [8.299, 3.676, 12.133], [6.897, 9.794, 13.544], [10.166, 0.617, 16.06], [6.825, 1.811, 18.432], [3.625, 3.257, 16.827], [0.815, 4.427, 13.703], [4.129, 8.428, 16.377], [5.614, 9.58, 16.805], [2.663, 0.046, 18.727], [4.753, 4.097, 15.207], [9.903, 8.352, 11.983], [10.486, 0.786, 11.517]]}, "structure_after_r2SCAN": {"cell_angstrom": [10.5, 10.5, 28.0], "elements": "O O O Si O O Si Si O O O O O O Si O O Si Si O O O Si O O Si Si Si Si O O O Si Si O O O O O O O O O Si O Si O O O O O O Si Si Si O Si O Si O Si O O Si O Si Si O O O O O O O Hf O O O Hf O O O Hf O O O O Hf Hf Hf O Hf Hf Hf O Hf Hf O Hf O Hf Hf O O O Hf Hf O O O O O Hf O O O Hf O O O Hf Hf O Hf O Hf Hf O O O O O O O O O Hf O O O O O O O Li Li Li O O O Ca Li O Li Li Ca O", "tags": "0010101110110011100001100000111101010111100011001100110001111111000011002121222112111212221121211121112122122111121222122221211111122211222212121111111111111", "positions_angstrom": [[1.993, 1.491, 8.994], [4.124, 2.274, 7.598], [2.557, 7.737, 12.219], [9.264, 4.665, 6.073], [8.663, 9.066, 10.387], [5.684, 2.677, 5.566], [5.143, 8.998, 9.257], [3.92, 4.298, 11.178], [8.236, 1.181, 10.17], [8.797, 4.752, 7.628], [0.657, 9.882, 13.548], [0.488, 5.652, 9.665], [2.145, 7.383, 8.058], [10.11, 0.345, 8.75], [5.97, 6.029, 9.816], [2.351, 10.304, 11.59], [3.235, 3.441, 9.973], [0.971, 0.713, 7.987], [4.201, 2.12, 5.992], [4.209, 0.537, 5.63], [8.827, 8.846, 6.083], [5.059, 3.256, 11.717], [7.76, 10.135, 9.708], [0.707, 1.694, 6.704], [6.186, 9.282, 6.062], [2.077, 8.446, 6.825], [9.853, 7.606, 6.393], [4.667, 9.713, 6.45], [5.62, 2.366, 13.008], [7.852, 7.928, 12.864], [6.884, 6.178, 11.172], [6.548, 4.856, 8.849], [0.854, 7.152, 9.022], [9.863, 1.328, 10.087], [7.365, 2.613, 7.697], [5.311, 6.891, 13.257], [4.688, 10.034, 8.039], [3.82, 8.849, 10.162], [10.178, 4.406, 11.884], [1.122, 8.27, 10.201], [5.843, 0.816, 12.708], [10.065, 7.369, 8.019], [2.804, 2.816, 5.419], [7.881, 3.848, 8.614], [6.151, 9.939, 10.133], [10.119, 2.207, 15.602], [1.689, 9.894, 7.43], [1.978, 3.761, 7.696], [0.016, 2.802, 9.75], [4.525, 5.59, 10.375], [3.549, 8.567, 6.15], [7.71, 10.076, 8.086], [7.086, 8.901, 16.552], [10.192, 4.33, 10.32], [2.926, 2.761, 8.564], [8.186, 3.61, 5.4], [1.425, 3.113, 6.31], [5.767, 7.499, 9.042], [1.213, 0.542, 12.551], [1.796, 1.844, 13.289], [6.842, 6.68, 12.724], [8.963, 2.891, 16.557], [9.506, 2.889, 14.236], [2.484, 8.777, 11.039], [9.304, 6.249, 5.656], [7.235, 2.443, 6.074], [7.643, 9.903, 6.476], [7.726, 0.898, 5.784], [8.547, 4.066, 10.061], [2.994, 4.918, 12.354], [0.268, 4.088, 5.74], [0.856, 7.983, 5.841], [8.17, 4.868, 22.429], [1.294, 6.082, 17.464], [1.626, 3.116, 22.053], [9.575, 1.42, 18.816], [8.168, 1.369, 22.425], [0.155, 10.117, 20.668], [9.541, 8.366, 20.954], [5.21, 8.412, 18.948], [4.49, 2.586, 14.162], [0.153, 3.118, 20.666], [3.384, 6.656, 13.64], [7.558, 5.674, 13.831], [1.335, 9.743, 17.507], [2.878, 10.124, 20.47], [10.436, 6.851, 13.64], [1.627, 10.117, 22.056], [1.627, 6.615, 22.049], [6.878, 6.616, 22.057], [6.987, 3.132, 13.44], [5.272, 3.146, 18.008], [4.293, 8.368, 20.952], [6.027, 10.383, 18.593], [2.921, 8.368, 22.422], [9.927, 10.132, 17.928], [5.801, 6.509, 18.408], [7.202, 7.378, 17.184], [6.874, 3.116, 22.054], [2.773, 0.241, 15.524], [8.365, 3.19, 18.449], [7.865, 3.99, 15.065], [0.478, 1.367, 22.482], [2.967, 5.172, 14.989], [2.921, 4.866, 22.42], [9.541, 1.367, 20.954], [1.3, 9.323, 15.487], [5.73, 8.37, 22.482], [5.403, 3.115, 20.664], [6.763, 4.577, 18.524], [4.277, 4.887, 18.729], [10.101, 8.172, 16.158], [2.818, 2.073, 15.114], [2.88, 6.618, 20.466], [7.646, 8.925, 15.073], [5.405, 6.618, 20.667], [4.288, 1.366, 20.954], [0.48, 4.869, 22.479], [2.719, 7.985, 15.037], [8.129, 10.117, 20.471], [6.876, 10.117, 22.054], [9.539, 4.867, 20.954], [8.171, 8.367, 22.427], [3.006, 5.295, 17.021], [0.48, 8.364, 22.48], [9.933, 6.558, 17.716], [8.91, 7.214, 14.721], [4.446, 1.186, 18.72], [9.721, 8.277, 18.801], [6.287, 3.655, 16.193], [4.484, 6.621, 16.893], [8.127, 6.617, 20.471], [0.155, 6.616, 20.66], [5.729, 4.866, 22.479], [9.028, 5.614, 15.989], [9.49, 4.874, 18.771], [4.292, 4.866, 20.95], [5.727, 1.366, 22.48], [2.874, 3.112, 20.467], [2.92, 1.368, 22.43], [1.072, 2.936, 15.74], [8.125, 3.12, 20.47], [7.873, 9.894, 17.594], [5.407, 10.118, 20.661], [4.854, 0.301, 11.313], [8.357, 3.652, 12.125], [6.916, 9.829, 13.471], [10.179, 0.622, 15.961], [6.818, 1.824, 18.309], [3.645, 3.275, 16.724], [0.845, 4.468, 13.679], [4.13, 8.456, 16.327], [5.615, 9.608, 16.713], [2.662, 0.058, 18.601], [4.779, 4.098, 15.152], [9.936, 8.362, 11.956], [10.495, 0.816, 11.484]]}, "run_times": ["melt and quench of 2 cells with the learned potential PET-MAD, 64 runs (157 atoms): 1,968 to 5,883 s each on 4 vCPUs (AMD EPYC, Intel Xeon).", "r²SCAN relaxation, 127 runs (157 atoms): 94 to 970 s each on 16 vCPUs (AMD EPYC, Intel Xeon).", "HSE06 single point, 4 runs (157 atoms): 369 to 795 s each on 16 vCPUs (AMD EPYC, Intel Xeon)."]}